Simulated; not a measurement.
{"property": "formation energy and charge levels of a defect in a 2D semiconductor or insulator", "host": "monolayer GaTe (GaSe type)", "formula": "GaTe", "defect": "an adatom of Cu", "symbol": "Cu_ad", "series": ["Adatoms on monolayer GaTe, with what is put in changing", "Monolayers with Cu as an adatom, with the host changing"], "method": "Plane-wave PAW DFT in our DFT code, on a free-standing monolayer that repeats only in its plane, with no symmetry and no vibrations. r²SCAN+rVV10 made 77 rough relaxations in a cell of 36 sites at one k-point, from different sites, remade bonds, random moves and net spins, and from the lowest neutral shapes among 120 relaxations in a learned potential. The search had no starts from the learned potential PET-MAD. In 3,051 other cases its starts gave a neutral form over 0.1 eV (4% of a typical gap) below the other first starts' in 1.0%, and such a form of another defect in 2.4%. That test covered only neutral states. r²SCAN+rVV10 relaxed the lowest few at each charge in the main cell of 144 sites at Γ, and HSE06, which has no dispersion here, relaxed the lowest few of those, and each charge's shape at the next. r²SCAN+rVV10 also tried HSE06's lowest. rev-vdW-DF2 relaxed only r²SCAN+rVV10's lowest, or failing that HSE06's. Each of these three functionals has its own lattice, which is held. Forces were brought under 0.025 eV/Å. The charges from −2 to +2 were tried. The screened hybrid is a single point on HSE06's structure. It is r²SCAN with a share of exact exchange that follows the sheet's calculated screening, from 11% at short range to 100% at long range. Spin–orbit coupling is only in the values that name it, which are single points with any moment along the normal. Each listed charge's lowest state in the main cell was tested by our DFT code's search for lower electronic states. A charged cell is corrected to a lone defect by our own form of the dielectric-slab correction (after Komsa and others, Phys. Rev. X 4, 031044), with r²SCAN+rVV10's static polarisabilities and the far atoms' potentials.", "lab_check_and_known_error": "This kind missed its lab check for levels, sites and ionisation energies, and passed it for the type of doping. The levels were measured by tunnelling in Mo and W dichalcogenides on substrates, while these sheets are free, and are themselves uncertain by 0.1 to 0.35 eV. With spin–orbit shifts added, HSE06's one-electron levels missed 21 measured depths by 0.30 eV on average (14% of the gap, against a mark of 10%), mostly by being shallower, and ordered 87% of clearly different pairs rightly. Its charge transition levels missed 12 by 0.29 eV (15%), the screened hybrid's by 0.27 (14%), and both ordered only 55% rightly. HSE06 had the measured type of doping in 24 of 26 cases, and the site, shape or spin in 10 of 14, some of them measured on thicker crystals, and two hosts' ionisation energies missed by 3% on average. Before doubtful measurements were set aside those were 25 of 29, 10 of 15 and, for three hosts, 6%. No formation energy was checked against a measurement. In r²SCAN+rVV10, and mostly in Mo and W dichalcogenides, a cell about twice as large moved formation energies and levels by 0.02 eV on average (under 1% of the mean energy or gap), though a shallow carrier's can move by 0.2. In that functional VASP repeated 49 formation energies to 0.02 eV on average (0.7% of their mean size), and 99 levels to under 0.01 eV (0.3% of the gap). In 59 cases from across this kind, a search with three times the starts found an HSE06 state that was over 0.1 eV lower (4% of a typical gap) at 10 of 195 charges, by up to 0.85 eV, though at none in a Mo or W dichalcogenide.", "definitions": "A defect counts as named while its guests stay near their sites and no other atom leaves its own by most of a bond. Other defects of the same atoms, such as swaps, weren't searched in full. Charge transition levels are thermodynamic, between the lowest shapes and spins found at each charge, and include the weakly screened energy of charging a sheet in vacuum. Of the band gaps, only the screened hybrid's and G₀W₀'s have that energy too, so a level just beyond another method's edge (a negative depth) can be inside a free sheet's gap. The screened hybrid's depths can be a few tenths of an eV too large, as its gap is mostly wider than G₀W₀'s and lacks spin–orbit coupling. A substrate or a dielectric would narrow the gap, and make donors and acceptors shallower. A carrier spreads over the cell if its mean weight on the outer half of the atoms is over 60% of that on all. A charge that is only such a carrier isn't counted, and a method that doesn't hold a charge has no value for its levels. A defect that is positive at mid-gap acts as a donor, and one that is negative as an acceptor, while a neutral one may still be a deep trap. There two charges are given where a level lies within 0.1 eV, and a neutral defect's spread carrier counts as given up. The screening length is 2π times the in-plane polarisability. One-electron levels are Kohn–Sham eigenvalues above that method's valence band, aligned by the far atoms with no charge correction. They're among the ten bands on either side of the last filled one, less those that spread over the cell. Without spin or spin–orbit coupling each holds two electrons. HSE06's solid reservoirs have r²SCAN+rVV10's cells, which are scaled to its own minimum unless they hold layers, chains or molecules. In a limit that is rich in one of the host's elements, the monolayer sets the other's, and no further compound is considered. A method in which the monolayer is unstable against its elements has no such limits. Heights count from the bent sheet, and nearest atoms are in Å from the defect's middle, with z along the normal. Moments are Hirshfeld's. A small v is a vacancy.", "notes": ["In HSE06 and r²SCAN+rVV10 neutral Cu_ad is metastable, since the same atoms are lower as another defect, which is described at the end. No barrier between them was calculated, and no other neutral value is of that form.", "At the charge +2, r²SCAN+rVV10 didn't hold a further hole at the defect.", "In HSE06 the level to the charge -2 lies well inside the conduction band, and isn't listed."], "host_values": {"lattice_constants_Å": {"HSE06": [4.091], "r²SCAN+rVV10": [4.064], "rev-vdW-DF2": [4.107]}, "bonds_in_HSE06_Å": {"Ga–Ga": [2.45], "Ga–Te": [2.67]}, "band_gap_eV": {"HSE06": 2.17, "screened hybrid": 2.83, "r²SCAN+rVV10": 1.85, "rev-vdW-DF2": 1.45, "r²SCAN+rVV10 with spin–orbit coupling": 1.71, "G₀W₀ from r²SCAN, on HSE06's structure": 2.87}, "valence_band_from_the_vacuum_eV": {"HSE06": -5.73, "screened hybrid": -6.09, "r²SCAN+rVV10": -5.54, "rev-vdW-DF2": -5.5, "r²SCAN+rVV10 with spin–orbit coupling": -5.41}, "static_screening_length_in_r²SCAN+rVV10_Å": 44.5, "carriers_trapped_by_the_perfect_sheet": {"about": "In the same cells and methods, the sheet with no defect was searched for a pair of holes or of electrons that traps itself, from joined atoms and broken bonds, and in HSE06 for a single carrier, from a few distortions. A positive depth means that they are lower trapped than in the band, and a negative one that the state is metastable. No barrier to trapping was calculated, and none of this was checked against a measurement.", "states": [{"carriers": "a hole", "structure_in_HSE06": "No bond is made or broken. The largest moment is 0.07 μB, on Te.", "transition": "(+1/0)", "above_the_valence_band_eV": {"HSE06": -0.29, "screened hybrid": 0.07}}]}, "formation_energy_eV_per_formula_unit": {"HSE06": -0.93, "r²SCAN+rVV10": -0.72, "rev-vdW-DF2": -0.58}}, "formation_energy_when_neutral_eV": {"caution": "Some of these results are doubtful; see the notes after them.", "from fcc Cu": {"HSE06": 2.2, "r²SCAN+rVV10": 2.54, "rev-vdW-DF2": 2.19}, "notes_on_the_results": {"caution": ["At the charge 0 the same atoms were 0.4 eV lower as another defect, in HSE06, which isn't counted."]}}, "energy_released_as_the_free_neutral_atom_joins_the_sheet_eV": {"HSE06": 0.88, "r²SCAN+rVV10": 1.6, "rev-vdW-DF2": 1.41}, "charge_with_the_Fermi_level_at_mid_gap": {"HSE06": "+1", "screened hybrid": "+1", "r²SCAN+rVV10": "+1", "rev-vdW-DF2": "+1"}, "charges_stable_within_the_gap": {"HSE06": [1, 0, -1], "screened hybrid": [1, 0, -1]}, "charge_transition_levels": [{"transition": "(+1/0)", "caution": "Some of these results are doubtful; see the notes after them.", "from_the_vacuum_eV": {"HSE06": -4.19, "screened hybrid": -4.3, "r²SCAN+rVV10": -4.34, "rev-vdW-DF2": -4.57, "r²SCAN+rVV10 with spin–orbit coupling": -4.34}, "above_the_valence_band_eV": {"HSE06": 1.54, "screened hybrid": 1.78, "r²SCAN+rVV10": 1.2, "rev-vdW-DF2": 0.93, "r²SCAN+rVV10 with spin–orbit coupling": 1.07}, "below_the_conduction_band_eV": {"HSE06": 0.63, "screened hybrid": 1.05, "r²SCAN+rVV10": 0.65, "rev-vdW-DF2": 0.52, "r²SCAN+rVV10 with spin–orbit coupling": 0.65}, "notes_on_the_results": {"caution": ["At the charge +1 the same atoms were 0.3 eV lower as another defect, in r²SCAN+rVV10, which isn't counted. At the charge 0 the same atoms were 0.4 eV lower as another defect, in HSE06, which isn't counted."]}}, {"transition": "(0/-1)", "caution": "Some of these results are doubtful; see the notes after them.", "from_the_vacuum_eV": {"HSE06": -3.82, "screened hybrid": -3.98, "r²SCAN+rVV10": -4.08, "rev-vdW-DF2": -4.19, "r²SCAN+rVV10 with spin–orbit coupling": -4.11}, "above_the_valence_band_eV": {"HSE06": 1.91, "screened hybrid": 2.1, "r²SCAN+rVV10": 1.45, "rev-vdW-DF2": 1.31, "r²SCAN+rVV10 with spin–orbit coupling": 1.3}, "below_the_conduction_band_eV": {"HSE06": 0.27, "screened hybrid": 0.73, "r²SCAN+rVV10": 0.4, "rev-vdW-DF2": 0.14, "r²SCAN+rVV10 with spin–orbit coupling": 0.41}, "notes_on_the_results": {"caution": ["At the charge 0 the same atoms were 0.4 eV lower as another defect, in HSE06, which isn't counted. At the charge -1 the same atoms were 1.3 eV lower as another defect, in HSE06, which isn't counted."]}}], "agreement_of_the_methods": "HSE06, r²SCAN+rVV10 and rev-vdW-DF2 agree on the sign of the formation energy from the elements, and span 0.35 eV, or 14% of the largest. HSE06, screened hybrid, r²SCAN+rVV10 and rev-vdW-DF2 agree on its charge at mid-gap. From the vacuum, the 4 functionals' (+1/0) levels span 0.38 eV, or 17% of HSE06's gap. From the vacuum, the 4 functionals' (0/-1) levels span 0.37 eV, or 17% of HSE06's gap.", "states": [{"charge": 1, "method": "HSE06", "net_spin_μB": 0, "structure": "One Cu lies 1.04 Å beyond the sheet's outer plane of atoms, in line with a site of Ga along the normal, with 1 Ga at 2.50 Å and 3 Te at 2.60 Å.", "Bader_charges_e": ["Cu +0.29"], "one_electron_levels_in_the_gap_eV": {"HSE06": ["2.05: empty, 51% on Te, 40% on Ga, 9% on Cu"], "r²SCAN+rVV10 with spin–orbit coupling": ["1.56 (×2): empty"]}, "charge_correction_eV": 0.68, "nearest_atoms": ["Cu 0.00 0.00 3.44", "Ga 0.00 0.00 0.94", "Te 2.05 -1.18 2.36", "Te 0.00 2.37 2.36", "Te -2.05 -1.18 2.36"]}, {"charge": 0, "method": "HSE06", "net_spin_μB": 1, "structure": "One Cu lies 0.68 Å beyond the sheet's outer plane of atoms, with 1 Ga at 2.35 Å and 3 Te at 2.50 and 2.63 (×2) Å. Of the host's atoms, these have drawn apart: Ga–Te from 2.67 to 3.57 Å. The sheet bends by 0.1 Å across the cell.", "largest_moments_μB": ["Ga 0.27", "Ga 0.12", "Cu 0.11", "Te 0.10", "Te 0.07", "Te 0.07"], "Bader_charges_e": ["Cu +0.17"], "one_electron_levels_in_the_gap_eV": {"HSE06": ["1.17: up, filled, 48% on Ga, 42% on Te, 10% on Cu", "1.91: down, empty, 47% on Te, 45% on Ga, 8% on Cu"], "r²SCAN+rVV10 with spin–orbit coupling": ["0.94: filled", "1.41: empty"]}, "nearest_atoms": ["Cu 0.00 0.00 3.12", "Ga 0.21 0.13 0.78", "Te -2.16 -1.25 3.07", "Te 0.29 2.53 2.45", "Te 2.33 -1.02 2.44", "Ga -3.77 0.08 1.41"]}, {"charge": -1, "method": "HSE06", "net_spin_μB": 0, "structure": "One Te lies 1.72 Å outwards and 1.13 Å sideways from a site of Te, with 1 Cu at 2.37 Å and 1 Ga at 2.67 Å. From it, that site's other neighbours are 2 Ga at 4.37 Å. One Cu lies 0.06 Å inwards and 0.37 Å sideways from a site of Te, with 1 Te at 2.37 Å and 3 Ga at 2.37 (×2) and 2.74 Å. Around a taken site of Te, Ga–Ga has closed from 4.09 to 3.38 Å. The sheet bends by 0.2 Å across the cell.", "Bader_charges_e": ["Te -0.50", "Cu -0.15"], "one_electron_levels_in_the_gap_eV": {"HSE06": ["0.03 (×2): filled, 64% on Te, 34% on Ga", "0.37 (×2): filled, 64% on Te, 28% on Ga, 8% on Cu", "2.01: empty, 45% on Te, 44% on Ga, 11% on Cu"], "r²SCAN+rVV10 with spin–orbit coupling": ["0.01 (×2): filled", "0.05 (×2): filled", "0.26 (×2): filled", "0.37 (×2): filled", "1.54 (×2): empty"]}, "charge_correction_eV": 0.69, "nearest_atoms": ["Te 0.00 -0.75 4.34", "Cu 0.00 0.75 2.50", "Ga 1.69 1.69 1.13", "Ga -1.69 1.69 1.13", "Ga 0.00 -1.94 1.96", "Ga 0.00 -1.82 -0.63", "Te -2.17 -3.37 2.61", "Te 2.17 -3.37 2.61", "Te 2.01 4.00 2.46", "Te -2.01 4.00 2.46", "Te 3.84 0.46 2.46", "Te -3.84 0.46 2.46"]}], "the_same_neutral_atoms_as_another_defect": {"lower_by_eV": {"HSE06": 0.44, "r²SCAN+rVV10": 0.61}, "method": "HSE06", "net_spin_μB": 1, "structure": "One Cu lies 0.16 Å from the sheet's middle plane, in line with a site of Te along the normal, with 6 Ga at 2.51, 2.68, 2.70, 2.73, 2.75 and 3.03 Å and 2 Te at 2.63 Å."}, "run_times": ["r²SCAN+rVV10 single point in our DFT code (36 atoms): 15 s on 4 vCPUs (AMD EPYC).", "r²SCAN+rVV10 rough relaxations of the search, up to eight in turn, in our DFT code, 15 runs (37 atoms): 149 to 5,267 s each on 4 vCPUs (AMD EPYC 9755).", "relaxations with a learned potential, and not DFT (37 atoms): 5 s on one shared H100.", "r²SCAN+rVV10 single point in our DFT code, 6 runs (144 to 145 atoms): 76 to 623 s each on 16 vCPUs (AMD EPYC, AMD EPYC 9755).", "r²SCAN+rVV10 relaxation in our DFT code, 8 runs (145 atoms): 352 to 1,417 s each on 16 vCPUs (AMD EPYC 9755).", "r²SCAN+rVV10 relaxation in our DFT code, in which at least one calculation stopped for want of memory, 2 runs (145 atoms): 919 to 1,097 s each on 16 vCPUs (AMD EPYC 9755).", "r²SCAN+rVV10 relaxation in our DFT code, 2 runs (145 atoms): 25 to 30 s each on one H100.", "HSE06 single point in our DFT code (144 atoms): 19 s on one H200.", "HSE06 relaxation in our DFT code, 13 runs (145 atoms): 19 to 62 s each on one H100.", "r²SCAN+rVV10 search for a lower electronic state in our DFT code, 4 runs (145 atoms): 767 to 1,208 s each on 16 vCPUs (AMD EPYC 9755).", "HSE06 search for a lower electronic state in our DFT code, 5 runs (145 atoms): 54 to 71 s each on one H100.", "r²SCAN+rVV10 search for a lower electronic state in our DFT code, in which at least one calculation stopped for want of memory (145 atoms): 580 s on 16 vCPUs (AMD EPYC 9755).", "r²SCAN+rVV10 search for a lower electronic state in our DFT code (145 atoms): 20 s on one H100.", "screened hybrid single point in our DFT code (144 atoms): 62 s on one H200.", "screened hybrid single point with a search for a lower electronic state in our DFT code, 4 runs (145 atoms): 77 to 210 s each on one H100.", "rev-vdW-DF2 single point in our DFT code (144 atoms): 58 s on 16 vCPUs (AMD EPYC).", "rev-vdW-DF2 relaxation with a search for a lower electronic state in our DFT code, 4 runs (145 atoms): 296 to 878 s each on 16 vCPUs (AMD EPYC 9755).", "r²SCAN+rVV10 spin–orbit single point in our DFT code (144 atoms): 23 s on one H200.", "r²SCAN+rVV10 spin–orbit single point with a search for a lower electronic state in our DFT code, 4 runs (145 atoms): 32 to 72 s each on one H100."]}